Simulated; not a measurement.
{"formula": "MgHfTeO6", "space_group": "P-31c", "property": "Bader charges", "method": {"name": "r²SCAN, with Bader's analysis of the density", "program": "our DFT code", "known_error": "In our tests on over 100 crystals, our DFT code's and VASP's mean charges of an element differed by 0.01 e in the median, and by about 0.3 e at most, in perchlorates, where our DFT code's match a calculation with all the electrons."}, "notes": ["A Bader charge is not an oxidation state: in a salt it's usually smaller, and in an alloy it also counts how the atoms share the space.", "Our own script averages the atoms' charges, and gives any maximum of the density on a bond between two like atoms of a non-metal or metalloid to those atoms.", "The values leave out spin–orbit coupling.", "The remaining notes are on the crystal's structure and ground state.", "The gap in r²SCAN is typically 20 to 30% too narrow, by our tests."], "structure": {"cell": {"a": 5.253, "c": 8.971}, "sites": [["Mg", "2b", 0, 0, 0], ["Hf", "2c", "1/3", "2/3", 0.25], ["Te", "2d", "2/3", "1/3", 0.25], ["O", "12i", 0.0227, 0.3619, 0.6323]], "relaxed_in": "r²SCAN", "starting_structure": "a calculated one from the Alexandria database"}, "values": {"mean_charges_e": {"Mg": 1.79, "Hf": 2.72, "Te": 3.43, "O": -1.32}, "mean_basin_volumes_Å3": {"Mg": 5.3, "Hf": 10.0, "Te": 8.4, "O": 13.9}}, "ground_state": {"method": "r²SCAN", "program": "our DFT code", "energy_above_hull_meV_per_atom": 103, "magnetic_order": "none"}, "run_times": {"this_property": ["Our DFT code, r²SCAN single point with Bader charges (18 atoms, 245 k-points): 23 s on 4 vCPUs (AMD EPYC)."]}}